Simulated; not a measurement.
{"formula": "Cr6O11", "space_group": "P-1", "property": "orbital make-up of the electronic states", "method": {"name": "r²SCAN+U (U = 1 eV on Cr), with Löwdin's projections of the states", "program": "our DFT code", "known_error": "In our tests on eleven compounds of Cr to Ni, VASP's U, which acts on other orbitals than our DFT code's, gave the d states 1 to 9 points more of the valence edge, in one made the lowest empty state another band's, and moved the d states' centre up by up to 0.4 eV and the anion's p down by up to 0.6 in the five where those were compared, while another choice of orbitals often changes a share by 10 to 60% of itself."}, "notes": ["Our DFT code projects the states on free atoms' orbitals, made orthogonal by Löwdin's method, and our own script averages over energy, so counts and shares are approximate.", "A shell's centre is the mean energy of the middle 80% of its filled states, over all its element's atoms, and its marks are the means around their 10% and 90% points. Its count includes its share of the bonds, so a formally empty shell has one too.", "What a shell has below the lowest energy that is counted, as in the 2s bands of N, O and F, is left out, so its count can be short.", "Energies are from the Fermi level, and states are counted down to −12 eV. A shell may have gaps between its marks, so its centre is a mean and needn't be a level. Weight in a distant band can pull a mark far out, and the centre too.", "The U lowers the filled states of the shell that it acts on and raises the empty ones, so these figures depend on its size.", "Densities of states are of both spins, and are converged to about 5%, except beside narrow peaks and in dips. Those at the Fermi level are averaged over about 0.1 eV, so beside a steep edge they take in its tail.", "The rest of the states lies in shells that aren't named, such as most elements' outer s, or in no orbital, as between the atoms. Most metals' empty p shells aren't projected on, so their neighbours' counts and shares take in part of that weight.", "The remaining notes are on the crystal's structure and ground state.", "r²SCAN+U can choose the wrong magnetic order, or give one to a crystal that really has none."], "caution": "The crystal's structure or ground state is in some doubt; see the notes after the results.", "structure": {"cell": {"a": 5.344, "b": 6.94, "c": 9.399, "alpha": 89.67, "beta": 81.16, "gamma": 72.28}, "sites": [["Cr", "2i", 0.1719, 0.3081, 0.0612], ["Cr", "2i", 0.1807, 0.8086, 0.0595], ["Cr", "2i", 0.229, 0.3598, 0.4138], ["Cr", "2i", 0.2316, 0.8604, 0.4126], ["Cr", "2i", 0.3088, 0.4309, 0.759], ["Cr", "2i", 0.3136, 0.9237, 0.7609], ["O", "2i", 0.0134, 0.0925, 0.1118], ["O", "2i", 0.054, 0.4241, 0.2489], ["O", "2i", 0.0998, 0.6397, 0.4736], ["O", "2i", 0.1239, 0.9836, 0.6042], ["O", "2i", 0.1802, 0.2073, 0.8529], ["O", "2i", 0.2152, 0.5449, 0.9644], ["O", "2i", 0.3418, 0.7377, 0.2206], ["O", "2i", 0.3599, 0.0794, 0.3512], ["O", "2i", 0.4084, 0.3006, 0.5754], ["O", "2i", 0.4393, 0.6432, 0.6988], ["O", "2i", 0.4744, 0.8346, 0.9311]], "relaxed_in": "r²SCAN+U (U = 1 eV on Cr)", "starting_structure": "a calculated one from the Materials Project"}, "values": {"filled_shells": {"Cr 3d": {"electrons_per_atom": 4.0, "centre_eV": -3.34, "lower_mark_eV": -6.3, "upper_mark_eV": -0.8}, "O 2p": {"electrons_per_atom": 4.9, "centre_eV": -4.12, "lower_mark_eV": -6.3, "upper_mark_eV": -1.7}}, "states_at_the_fermi_level_per_eV_per_atom": 0.28, "mean_states_per_eV_per_atom_in_ranges_from_the_fermi_level": {"−1.5 to 0 eV": 0.41, "−0.3 to 0 eV": 0.22, "0 to 0.3 eV": 0.29, "0 to 1.5 eV": 0.16}, "shares_at_the_fermi_level_percent": {"O 2p": 49, "Cr 3d": 47, "the rest": 4}, "states_at_the_fermi_level_per_eV_per_atom_of_its_element": {"Cr 3d": 0.37, "O 2p": 0.21}}, "ground_state": {"method": "r²SCAN+U", "program": "our DFT code", "energy_above_hull_meV_per_atom": 12, "magnetic_order": "ferromagnetic"}, "notes_on_the_results": {"notes": ["Within 1.5 eV of the Fermi level the density of states, per eV and atom and averaged over about 0.1 eV, is highest (0.65) at the lower end of that range. Within 1.5 eV of the Fermi level it is lowest (0.000) at +1.30 eV.", "The remaining notes are on the crystal's structure and ground state.", "Learned potentials relaxed some other structures of this formula and put them higher, and DFT didn't calculate them, so one may still be lower.", "The electrons with a U may settle in several states, and this is the lowest that a search found in this cell.", "The crystal comes out as a metal with its U, which suits insulators: a U favours moments, and an order of charges or orbitals that would open a gap can be missed."]}, "run_times": {"this_property": ["Our DFT code, r²SCAN+U single point with density of states (34 atoms, 168 k-points, 910-point k-mesh for the density of states, spin-polarised): 8.1 min on 16 vCPUs (AMD EPYC)."]}}